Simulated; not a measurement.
{"formula": "MgPd3Au2", "space_group": "Cmmm", "property": "Mössbauer parameters", "of": {"nucleus": "197Au"}, "method": {"name": "r²SCAN", "program": "dft", "known_error": "Those of linear gold(I) were 11 to 38% too small, and those of square-planar gold(III) up to 1.9 mm/s off, most of all where the measured one is near zero."}, "notes": ["Spin–orbit coupling is left out, which can move the gradients at and beside Au. In our tests it moved some heavy elements' by next to nothing, and Bi's in Bi₂Se₃ by over half.", "Where the asymmetry is near 1, the signs and Vzz's axis say little."], "caution": "Some of these results are doubtful; see the notes after them.", "structure": {"cell": {"a": 4.154, "b": 12.465, "c": 7.401}, "sites": [["Mg", "4i", 0, 0.159, 0], ["Pd", "4k", 0, 0, 0.25], ["Pd", "8n", 0, 0.33, 0.2371], ["Au", "2b", 0.5, 0, 0], ["Au", "2c", 0.5, 0, 0.5], ["Au", "4j", 0, 0.1685, 0.5]], "relaxed_in": "r²SCAN", "starting_structure": "a calculated one from the Alexandria database"}, "values": {"sites": {"Au1": {"isomer_shift_mm_per_s": null, "quadrupole_splitting_mm_per_s": -0.52, "Vzz_1e21_V_per_m2": -4.4, "asymmetry": 0.82, "Vzz_axis": "along c"}, "Au2": {"isomer_shift_mm_per_s": null, "quadrupole_splitting_mm_per_s": 0.43, "Vzz_1e21_V_per_m2": 4.02, "asymmetry": 0.24, "Vzz_axis": "along b"}, "Au3": {"isomer_shift_mm_per_s": null, "quadrupole_splitting_mm_per_s": 0.2, "Vzz_1e21_V_per_m2": 1.85, "asymmetry": 0.12, "Vzz_axis": "along a"}}}, "ground_state": {"method": "r²SCAN", "program": "dft", "energy_above_hull_meV_per_atom": 44, "magnetic_order": "none"}, "notes_on_the_results": {"notes": ["The parameters are for atoms at rest. Velocities are for the γ ray of 77.3 keV. The splitting has the sign of eQVzz, for the ground level's tabulated quadrupole moment Q of +547 mb (Stone, IAEA, INDC(NDS)-0833, 2021). A site's number counts its element's sites in the structure's order.", "At Au1 the isomer shift comes out as +2.40 mm/s.", "At Au2 the isomer shift comes out as +0.57 mm/s.", "At Au3 the isomer shift comes out as +0.47 mm/s.", "At Au3, a coarser mesh of k-points changes the quadrupole splitting by 0.01 mm/s.", "By Löwdin's projections in the DFT code, Au1's d orbitals hold 9.74 electrons, and dxy + dx²−y² − (dxz + dyz)/2 − dz² is 0.00, with z along the axis of Vzz; Au2's d orbitals hold 9.76 electrons, and dxy + dx²−y² − (dxz + dyz)/2 − dz² is −0.01, with z along the axis of Vzz; Au3's d orbitals hold 9.75 electrons, and dxy + dx²−y² − (dxz + dyz)/2 − dz² is −0.01, with z along the axis of Vzz. These counts move charge from anions to cations, so they compare only between sites with like neighbours, and to about 0.03 electron. A positive imbalance makes Vzz more positive, but uneven p orbitals, which aren't counted, often outweigh it.", "The isomer shift is against a source in Pt, from the density at the nucleus by a straight line that is fitted to the measured shifts of 12 sites. It misses those by nearly a fifth of their range, so the shift isn't given as a value.", "The remaining notes are on the crystal's structure and ground state.", "The crystal lies 44 meV per atom above another structure of this formula, one built by analogy with a form of Pd₃Au₂Cd, in space group Cmmm too but with its atoms arranged differently."]}, "run_times": {"this_property": ["r²SCAN single point with electric field gradients (12 atoms, 900 k-points): 45 s on 4 vCPUs (Intel Xeon).", "r²SCAN single point with electric field gradients on a coarser k-mesh as a check (12 atoms, 480 k-points): 1.9 min on 4 vCPUs (Intel Xeon).", "r²SCAN single point (12 atoms, 480 k-points): 15 s on 16 vCPUs (AMD EPYC).", "Together these used 15 vCPU-minutes."]}}